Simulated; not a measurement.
{"formula": "Sb2AsSe2", "space_group": "C2/m", "property": "Seebeck coefficient against doping and temperature", "of": {"carriers": "electrons"}, "method": {"name": "Boltzmann equation at a constant relaxation time, on r²SCAN's bands with spin–orbit coupling and without rVV10", "program": "The DFT code and BoltzTraP2 26.3.1", "known_error": "In our tests on six undoped semimetals at 300 K, it had the wrong sign in four, and missed the measured coefficients by 9 to 177 μV/K. In later tests with the DFT code on ScAs and WSi₂, whose bands overlap by over 1 eV, it had the right signs, and missed their small coefficients by up to 7 μV/K. In our tests on 18 doped crystals with gaps under 1 eV in r²SCAN, it missed 76 measured coefficients by 24 μV/K in the median, and nine in ten by under 100. Our checks add no k-points between the lines that a note describes, so a value can occasionally be off by several times what they show, above all where many bands cross near an edge, as in a supercell."}, "notes": ["The undoped values hang on the gap, and the coefficient above all on the assumption that electrons and holes have the same relaxation time.", "Each mass is that of one parabolic band with as many electrons and the same conductivity or Seebeck coefficient. Those are of the electrons alone, and count the undoped crystal's own among them.", "The values without an axis are for grains of all orientations side by side. In so low a symmetry the axes are the conductivity's principal ones, which are found anew at each doping and temperature.", "While one sign of carrier conducts, the coefficient depends on how the relaxation time changes with energy, and not on its length. The second set of values has scattering in proportion to the density of states, which in doped crystals missed measurements by more, nearly always falling short, and sometimes had the wrong sign.", "Doping only moves the Fermi level in the static crystal's bands, which is crude at 10²¹ per cm³. Phonon drag and polarons are left out, and whether the crystal can be so doped or so heated isn't calculated."], "caution": "Some of these results are doubtful; see the notes after them.", "structure": {"cell": {"a": 11.144, "b": 4.035, "c": 12.978, "beta": 114.29}, "sites": [["Sb", "4i", 0.0875, 0, 0.3982], ["Sb", "4i", 0.288, 0, 0.837], ["As", "4i", 0.1145, 0, 0.0117], ["Se", "4i", 0.328, 0, 0.4207], ["Se", "4i", 0.4805, 0, 0.77]], "relaxed_in": "r²SCAN+rVV10", "starting_structure": "a calculated one, made by putting other elements into a structure from the Materials Project or the Crystallography Open Database and relaxing it with the learned potential PET-OMat"}, "values": {"net_doping_per_cm3": [1e+18, 1e+19, 1e+20, 1e+21], "seebeck_coefficient_microvolt_per_K": {"300 K": [-234, -180, -60, null], "600 K": [-107, -178, -122, null], "900 K": [-83, -118, -164, -75]}, "seebeck_coefficient_with_scattering_by_density_of_states_microvolt_per_K": {"300 K": [-219, -132, -13, null], "600 K": [-105, -134, -48, null], "900 K": [-82, -94, -79, -27]}, "seebeck_coefficient_by_axis_microvolt_per_K": {"best conducting": {"300 K": [-295, -182, -61, null], "600 K": [-219, -226, -124, null], "900 K": [-208, -215, -171, -67]}, "second": {"300 K": [60, -173, -48, null], "600 K": [161, 42, -93, null], "900 K": [168, 138, -137, -111]}, "third": {"300 K": [-60, -172, -59, null], "600 K": [150, 2, -127, null], "900 K": [189, 146, -93, -119]}}, "conductivity_over_relaxation_time_1e18_per_ohm_m_s": {"300 K": [0.25, 1.5, 11, null], "600 K": [1.4, 1.9, 10, null], "900 K": [3.5, 3.8, 10, 69]}, "conductivity_over_relaxation_time_by_axis_1e18_per_ohm_m_s": {"best conducting": {"300 K": [0.61, 3.8, 30, null], "600 K": [2.9, 4.6, 28, null], "900 K": [7.1, 8.2, 26, 170]}, "second": {"300 K": [0.09, 0.3, 2.3, null], "600 K": [0.72, 0.62, 1.9, null], "900 K": [1.8, 1.6, 2.0, 20]}, "third": {"300 K": [0.06, 0.26, 1.9, null], "600 K": [0.5, 0.47, 1.8, null], "900 K": [1.6, 1.4, 1.9, 14]}}, "undoped_seebeck_coefficient_microvolt_per_K": {"300 K": -135, "600 K": -94, "900 K": -79}, "undoped_seebeck_coefficient_with_scattering_by_density_of_states_microvolt_per_K": {"300 K": -165, "600 K": -98, "900 K": -81}, "undoped_seebeck_coefficient_by_axis_microvolt_per_K": {"best conducting": {"300 K": -268, "600 K": -214, "900 K": -206}, "second": {"300 K": 209, "600 K": 171, "900 K": 171}, "third": {"300 K": 116, "600 K": 165, "900 K": 193}}, "undoped_conductivity_over_relaxation_time_1e18_per_ohm_m_s": {"300 K": 0.18, "600 K": 1.3, "900 K": 3.5}, "undoped_conductivity_over_relaxation_time_by_axis_1e18_per_ohm_m_s": {"best conducting": {"300 K": 0.39, "600 K": 2.8, "900 K": 7.0}, "second": {"300 K": 0.11, "600 K": 0.75, "900 K": 1.8}, "third": {"300 K": 0.059, "600 K": 0.51, "900 K": 1.6}}, "undoped_carriers_of_each_sign_per_cm3": {"300 K": 8.5e+17, "600 K": 7.1e+18, "900 K": 2.1e+19}, "fermi_level_above_the_conduction_band_bottom_eV": {"300 K": [-0.03, 0.03, 0.17, null], "600 K": [-0.04, -0.01, 0.15, null], "900 K": [-0.04, -0.02, 0.11, 0.49]}, "conductivity_mass_in_electron_masses": {"300 K": [0.19, 0.19, 0.25, null], "600 K": [0.22, 0.23, 0.27, null], "900 K": [0.27, 0.27, 0.3, 0.41]}, "seebeck_mass_in_electron_masses": {"300 K": [0.38, 0.38, 0.44, null], "600 K": [0.42, 0.43, 0.5, null], "900 K": [0.5, 0.51, 0.57, 0.86]}, "highest_power_factor_over_relaxation_time_1e10_W_per_m_K2_s": {"300 K": 5.4, "600 K": 20, "900 K": 39}, "doping_at_that_power_factor_per_cm3": {"300 K": 1e+21, "600 K": 9e+20, "900 K": 7e+20}, "seebeck_coefficient_at_that_power_factor_microvolt_per_K": {"300 K": -28, "600 K": -56, "900 K": -86}, "with_a_coefficient_of_at_least_100_microvolt_per_K": {"highest_power_factor_over_relaxation_time_1e10_W_per_m_K2_s": {"300 K": 5.1, "600 K": 17, "900 K": 39}, "doping_at_that_power_factor_per_cm3": {"300 K": 2e+19, "600 K": 2e+20, "900 K": 5e+20}, "seebeck_coefficient_at_that_power_factor_microvolt_per_K": {"300 K": -132, "600 K": -100, "900 K": -100}}, "gap_of_these_bands_eV": 0.12}, "ground_state": {"method": "r²SCAN+rVV10", "program": "dft", "energy_above_hull_meV_per_atom": 0, "magnetic_order": "none"}, "notes_on_the_results": {"notes": ["The undoped crystal's own electrons and holes change the coefficient by 10 μV/K or more up to 10¹⁸ per cm³ at 300 K, up to 10¹⁹ at 600 K and up to 10²⁰ at 900 K, and the second set's often at heavier doping and lower temperature too. Those values hang on the gap, and on giving electrons and holes the same relaxation time. r²SCAN usually makes a gap too narrow. HSE06 gives these bands a gap of 0.29 eV.", "The bands have a gap of 0.12 eV, against a gap of 0.12 eV without spin–orbit coupling. A narrow gap or an overlap can change much with the method, and these results with it.", "Within 0.3 eV of their bottom, the conduction bands have minima at the zone-boundary point k = (1, 0, −0.5) (one valley) and at a point near k = (1, 0.27, 0) (2 valleys, 0.26 eV higher). Here k is in the reciprocal axes of the conventional cell. Valleys with a barrier of under 15 meV between them count as one. Where two bands cross, the interpolation can make the crossing look like a valley.", "The sums count the calculated bands' states within 1.2 eV of the band edges, with BoltzTraP2's limit on the Fermi function's argument (fd._FD_XMAX) set to 60. For the second set, our script finds the mean squared velocity at each energy in bins of 0.005 meV, on up to eight randomly shifted k-meshes.", "BoltzTraP2 interpolated the bands from 1,249 k-points that symmetry leaves distinct, and misses further points near the edges by about 1 meV. The crystal's lattice planes lie up to 11.8 Å apart, so each k-point near a band edge was put on a line of 12 across the zone, at right angles to those planes. As a check, the sums were repeated with lines of half as many, and with a Fourier series that is smoother from one line to the next, and on a coarser mesh of the interpolated bands, each time with other random shifts. That changes the given tables of Seebeck coefficients and conductivities by 2% or less, with a coefficient's size taken as at least 86 μV/K and at most 500.", "A null Seebeck coefficient at one doping is where the Fermi level would lie over 0.5 eV beyond the gap, which wasn't calculated.", "The highest power factor is sought among the dopings of 10¹⁷ to 10²¹ per cm³ that give the coefficient the carriers' own sign, and leave the Fermi level within 0.5 eV of the gap. At 300 K it is still rising at one of those limits. At 300, 600 and 900 K its coefficient is under 100 μV/K in size, so the carriers' own conduction of heat would leave a poor thermoelectric.", "The remaining notes are on the crystal's structure and ground state.", "In r²SCAN+rVV10, a gap as narrow as this crystal's is often half the real one, or less."]}, "run_times": {"this_property": ["r²SCAN single point, 2 runs (10 atoms): 8 s (36 k-points) and 34 s (180 k-points) on 4 vCPUs (Intel Xeon).", "r²SCAN single point with band energies, 4 runs (10 atoms, 108 k-points): from 13 s (bands at 29 k-points) to 46 s (bands at 10 k-points) on 4 vCPUs, summing to 1.8 min.", "r²SCAN+SOC single point with band energies, 7 runs (10 atoms, 100 k-points): from 24 s (bands at 53 k-points) to 2.8 min (bands at 229 k-points) on 16 vCPUs, summing to 11 min.", "BoltzTraP2, band interpolation and Boltzmann transport, 4 runs (10 atoms, 8 bands): from 65 s to 2.2 min (both of those: 1,249 irreducible k-points) on 4 vCPUs (Intel Xeon), summing to 7.2 min.", "BoltzTraP2, band interpolation and search for valleys (10 atoms, 8 bands, 569 irreducible k-points): 20 s on 4 vCPUs (Intel Xeon).", "Together these used 3.7 vCPU-hours."]}}